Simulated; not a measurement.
{"formula": "SrCu4Al2", "space_group": "I4/mcm", "property": "optical response and colour of a metal", "method": {"name": "r²SCAN", "program": "dft", "known_error": "In our tests on 21 metals, its reflectance near 633 nm missed the measured one by 4 percentage points in the median, but by 19 to 28 in copper, TiN and AuAl₂, and in an earlier test by 38 in VN."}, "notes": ["The spectrum is that of independent particles, without local fields or spin–orbit coupling. The free electrons' damping isn't calculated, but taken as 0.1 eV. The transitions between bands are smeared by 0.1 eV, and their lifetimes, which would smooth peaks and dips, are left out.", "A reflectance is a flat surface's at normal incidence, and the colour is that of its mirror reflection in daylight. They and ε are means over polarisations. The film is free-standing and has that mean ε, and the sunlight is AM1.5G. The sphere is far smaller than the wavelength, and a value for a range is a mean over photon energy. The dip is the lowest clear local minimum from 390 to 750 nm, and its place is only rough.", "r²SCAN puts the filled d bands of Cu too high, so any transitions from them begin too low, in a true metal by some tenths of an eV.", "The lowest plasmon is taken as the first energy at which ε₁ rises through zero with an ε₂ under 2, or under 5 if that zero is sharp. The strongest peak of energy loss can lie far higher."], "structure": {"cell": {"a": 7.778, "c": 7.54}, "sites": [["Sr", "4a", 0, 0, 0.25], ["Cu", "16l", 0.1406, 0.6406, 0.1623], ["Al", "8h", 0.3466, 0.8466, 0]], "relaxed_in": "r²SCAN", "starting_structure": "a calculated one from the Alexandria database"}, "values": {"unscreened_plasma_energy_of_free_electrons_eV": 5.14, "least_unscreened_plasma_energy_over_polarisations_eV": 4.63, "polarisation_of_plasmon_and_onset": "along c", "lowest_plasmon_eV": 2.03, "interband_onset_eV": null, "width_of_clear_window_above_plasmon_eV": 0.0, "reflectance_percent": {"450 nm": 48, "550 nm": 45, "633 nm": 55, "650 nm": 60}, "permittivity_at_633_nm": {"ε1": -5.2, "ε2": 8.5}, "dip_in_reflectance": {"wavelength_nm": 580, "reflectance_percent": 43}, "interband_ε2": {"0.5 eV": 78, "0.75 eV": 43, "1 eV": 29, "1.25 eV": 16, "1.5 eV": 11, "2 eV": 8.1, "3 eV": 12, "5 eV": 4.8}, "plasmonic_quality_−ε1/ε2_at_633_nm": 0.61, "colour_CIELAB": {"L*": 74, "a*": 3, "b*": -2, "C*": 4}, "sunlight_absorbed_by_an_opaque_piece_percent": 34, "daylight_through_a_10_nm_film_percent": 41, "width_of_hyperbolic_range_eV": 0.0, "absorption_of_a_small_sphere_in_water_um2_per_um3": {"400 to 700 nm": 23, "700 to 1350 nm": 5.2}, "mean_interband_ε2_from_800_to_2500_nm": 31}, "ground_state": {"method": "r²SCAN", "program": "dft", "energy_above_hull_meV_per_atom": 25, "magnetic_order": "none"}, "notes_on_the_results": {"notes": ["The free electrons' plasma energy is 5.14 eV (4.6 across c and 6.0 along c). The plasmon is given for light polarised along c, where the crystal conducts best. With the transitions between bands, the lowest plasmon lies at 2.03 eV, where that polarisation's ε₁ rises through zero and ε₂, with the free electrons' part, is 3.6. With such a loss a zero counts only if its width is under a fifth of its energy, and this one's width is 0.24 eV, which depends on the assumed damping. By axis, the lowest plasmons are: none under 8 eV across c and 2.03 eV along c.", "Up to 8 eV, the mean ε₂ of the transitions between bands has a local peak of 13 at 2.7 eV. For light polarised along c, the ε₂ of the transitions between bands is already over 1 at 0.3 eV, the lowest energy that is looked at, so no onset is given. It is over 1 at the plasmon, so no clear window, in which it would stay under 1, opens there.", "At 633 nm, by axis, ε is −6.6 + 11i across c and −2.2 + 3.4i along c. Depending on the polarisation, it reflects 59% across c and 45% along c, a contrast of 15 points by the unrounded values.", "Between 0.5 and 5 eV, a small sphere of it in water absorbs with its most prominent peak at 1.93 eV, where its cross-section for each volume is 31 μm² per μm³ and ε is −3.1 + 3.4i for the polarisation that absorbs most. By 5 eV that cross-section has risen further, to 105. The sphere's plasmon needs ε₁ near −3.5 and a small ε₂.", "From 2.03 eV to 2.70 eV, ε₁ is negative for one polarisation and positive for another. But to count as hyperbolic it has to be larger in size than ε₂ in both, and no such range is 0.05 eV wide. Within that stretch it comes nearest at 2.09 eV, where ε is −4.7 + 11i across c and 1.8 + 4.1i along c."]}, "run_times": {"this_property": ["r²SCAN single point with independent-particle optics (14 atoms, 256 k-points, 173 bands, k·p interpolation between the k-points): 2.5 min on 4 vCPUs (AMD EPYC)."]}}